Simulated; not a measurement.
{"formula": "Cu2Ag5", "space_group": "C2/m", "property": "plasma frequency and Fermi velocity", "method": {"name": "r²SCAN", "program": "The DFT code and BoltzTraP2 26.3.1", "known_error": "In our tests on 28 metals, its plasma frequencies missed the measured ones by 13% in the median and were mostly too high, most of all in the magnets Fe and FeSn, at 1.7 and 2.6 times the measured."}, "notes": ["The sums over the Fermi surface are at 300 K, without spin–orbit coupling. The plasma frequency is Drude's, unscreened. All electrons are taken to have one mean free path λ, which isn't calculated. Correlations that make electrons heavier are left out."], "caution": "Some of these results are doubtful; see the notes after them.", "structure": {"cell": {"a": 9.535, "b": 2.858, "c": 8.038, "beta": 91.93}, "sites": [["Cu", "4i", 0.1637, 0, 0.5691], ["Ag", "2a", 0, 0, 0], ["Ag", "4i", 0.276, 0, 0.1555], ["Ag", "4i", 0.447, 0, 0.6836]], "relaxed_in": "r²SCAN", "starting_structure": "a calculated one from the Open Quantum Materials Database"}, "values": {"plasma_frequency_eV": 8.28, "rms_fermi_velocity_1e5_m_per_s": 12.3, "resistivity_times_mean_free_path_1e-16_ohm_m2": 9.14, "lowest_plasma_frequency_eV": 8.18, "highest_plasma_frequency_eV": 8.47, "resistivity_times_mean_free_path_along_best_axis_1e-16_ohm_m2": 8.87, "resistivity_times_mean_free_path_along_worst_axis_1e-16_ohm_m2": 9.67}, "ground_state": {"method": "r²SCAN", "program": "dft", "energy_above_hull_meV_per_atom": 64, "magnetic_order": "none"}, "notes_on_the_results": {"notes": ["The plasma frequency is 8.47 eV at 3° from a, 8.19 along b and 8.18 at 3° from the normal to the ab plane, with a root mean square of 8.28. On their own k-mesh, these sums have 0.27 states per eV and atom at the Fermi level.", "The resistivity times λ is 8.87 × 10⁻¹⁶ Ω m² at 2° from a, 8.93 along b and 9.67 at 2° from the normal to the ab plane, with a harmonic mean of 9.14.", "A check of the slopes at some points suggests that the interpolation makes the plasma frequency about 4% too low.", "The remaining notes are on the crystal's structure and ground state.", "Another structure of this formula, one from OQMD in space group I4/mmm, lies 18 meV per atom below the crystal."]}, "run_times": {"this_property": ["r²SCAN single point with band energies, 25 runs (7 atoms, 400 k-points): from 11 s (bands at 481 k-points) to 40 s (bands at 997 k-points) on 16 vCPUs, summing to 7.7 min.", "BoltzTraP2, band interpolation and Boltzmann transport, 3 runs (7 atoms, 6 bands): from 12 s (481 irreducible k-points) to 17 s (1,487 irreducible k-points) on 4 vCPUs (AMD EPYC), summing to 42 s.", "BoltzTraP2, band interpolation and Boltzmann transport, 2 runs (7 atoms, 6 bands): 47 s (4,337 irreducible k-points) and 6.6 min (11,964 irreducible k-points) on 32 vCPUs (Intel Xeon).", "Together these used 6.1 vCPU-hours."]}}